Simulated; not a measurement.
{"formula": "Ca3MnN3", "space_group": "P6_3/m", "property": "effective masses", "method": {"name": "r²SCAN without spin–orbit coupling or phonons, as the bare bands' conductivity masses, averaged over each edge's carriers at 300 K", "program": "The DFT code and BoltzTraP2 26.3.1", "known_error": "We have no test on magnets or on bands as narrow as its holes', whose masses depend strongly on the functional, and whose real carriers often hop as small polarons."}, "notes": ["A carrier's mass is the harmonic mean over directions.", "The distance to the next band is the least at one k-point, among the states within 0.1 eV of the edge.", "The moments are held in their order, which a real crystal may have lost at 300 K. Another order, even of nearly the same energy, can halve or double a heavy mass.", "The remaining notes are on the crystal's structure and ground state.", "r²SCAN can choose the wrong magnetic order, or give one to a crystal that really has none."], "caution": "Some of these results are doubtful; see the notes after them.", "values": {"electron_mass_mₑ": 2.3, "electron_masses_by_direction_mₑ": {"in the ab plane": 2.6, "along c": 1.9}, "electron_density_of_states_mass_mₑ": 3.8, "effective_density_of_conduction_states_at_300_K_per_cm3": 1.9e+20, "conduction_bottom_at": "K", "distance_to_the_next_conduction_band_of_its_spin_eV": 1.23, "hole_mass_mₑ": 3.2, "hole_masses_by_direction_mₑ": {"in the ab plane": 50, "along c": 1.1}, "hole_density_of_states_mass_mₑ": 9.6, "effective_density_of_valence_states_at_300_K_per_cm3": 7.5e+20, "valence_top_at": "K", "distance_to_the_next_valence_band_of_its_spin_eV": 0.0}, "structure": {"cell": {"a": 7.161, "c": 5.005}, "sites": [["Ca", "6h", 0.3665, 0.0947, 0.25], ["Mn", "2c", "1/3", "2/3", 0.25], ["N", "6h", 0.1118, 0.7116, 0.25]], "relaxed_in": "r²SCAN", "starting_structure": "a calculated one from the Open Quantum Materials Database"}, "ground_state": {"method": "r²SCAN", "program": "dft", "energy_above_hull_meV_per_atom": 24, "magnetic_order": "antiferromagnetic"}, "notes_on_the_results": {"notes": ["HSE06 puts the valence top at H, so the holes' masses may differ from these.", "The gap of these bands, 0.27 eV, is well under HSE06's, 1.33, but HSE06 can overstate the gaps of such compounds, so either may be the nearer.", "The real crystal may be a metal, without these band edges.", "The remaining notes are on the crystal's structure and ground state.", "The crystal lies 24 meV per atom above another structure of this formula, one from the Materials Project in space group Cmcm.", "Calculated moments can open a gap as narrow as this crystal's in one that is really a metal, as r²SCAN's do in TaSe₂, though a real gap may also be wider."]}, "run_times": {"this_property": ["r²SCAN single point with band energies, 5 runs (14 atoms, 216 k-points, spin-polarised): from 19 s (bands at 40 k-points) to 45 s (bands at 320 k-points) on 16 vCPUs (AMD EPYC), summing to 2.9 min.", "BoltzTraP2, band interpolation and Boltzmann transport (14 atoms, 6 bands, 413 irreducible k-points): 6 s on 4 vCPUs (AMD EPYC).", "Together these used 46 vCPU-minutes."]}}